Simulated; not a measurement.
{"material": "amorphous SiO₂/largely crystalline HfO₂ with an oxide layer of 50% Dy and 50% Ge", "family": "dipole layers between amorphous silica and largely crystalline hafnia", "design": {"dopant": "Ge", "codopant": "Dy", "share": 50}, "added_cations_1e14_per_cm2": {"Dy": 3.63, "Ge": 3.63}, "method": "Learned potentials made this structure. NEP89 quenched the two films, and PET-MAD relaxed them, and then, with every mass set to 25 u, melted the middle of the stack at 5000 K, held it at 3200 K for 4.5 ps, cooled it to 1400 K in 9 ps and then to 100 K, and relaxed it. r²SCAN in our DFT code at 500 eV (PAW, Γ point, dipole correction) then relaxed it for up to 12 steps, towards 0.12 eV/Å. Atoms tagged 0 stayed where the potentials put them, and those tagged 2 moved as one body. The undoped stacks' and crystalline oxides' values were calculated beforehand in our DFT code, with the same PAW files. A threshold shift is the vacuum step of a blank, which is the same stack with a layer of HfO₂, less this stack's. The learned potential is poor for open 4f shells, so it melted Y in place of Dy, and only the DFT relaxation tells the two apart. There Dy is trivalent, with its 4f electrons held in the core, so their levels are left out of the gap.", "check_against_measurements": "This method missed its check: for six elements, differences between mean shifts were 0.32 V off, where 0.25 was allowed and predicting no change gives 0.44. That supports a large change's direction, and not its size. The other quantities are unchecked. Measured with Dy alone, in other stacks: about −0.25 V from a 1 nm cap, of which an unknown share reached the interface (Van Elshocht et al., Journal of Vacuum Science and Technology B 27, 209, 2009). No measured shift was compared for Ge.", "limits": "There is no silicon channel, gate metal or fixed charge, and the layer was put at the interface by hand. The potentials have no explicit long-range electrostatics. PET-MAD's energies favour large dipoles more than r²SCAN's do, so it probably exaggerates differences between layers. The slab's free faces can set its gap. The melt's height is fixed by an assumed volume for each oxide, which the added thickness mostly repeats.", "note": "This is one small glass. Its step scatters from glass to glass by 0.6 to 1.2 V, depending on the layer, so only the mean of many is a prediction. A state's shares are as our DFT code divides it among the atoms, and another division would give other shares.", "caution": "Some of these results are doubtful; see the notes after them.", "zero_of_the_shifts": "The blank only adds HfO₂ to HfO₂, which should shift nothing, yet its vacuum step lies 0.26 ± 0.05 V from that of the stack with no layer, for an unknown cause. So the zero of these shifts is unsure by about that much, and those from the blank were mostly more negative than the measured ones. This layer's mean shift is negative from the blank and positive from the stack with no layer, so the calculation doesn't show which way it moves a threshold.", "threshold_shift_of_all_cells_V": {"mean": -0.188, "standard_error": 0.068, "cells": 127, "mean_from_the_stack_with_no_layer": 0.074}, "r2SCAN": {"vacuum_step_hafnia_less_silica_eV": -0.806, "slab_gap_eV": 4.239, "highest_filled_state_shares": {"Si": 0.02, "O": 0.94, "Hf": 0.02, "Dy": 0.02, "Ge": 0.0}, "lowest_empty_state_shares": {"Si": 0.11, "O": 0.64, "Hf": 0.06, "Dy": 0.08, "Ge": 0.1}, "threshold_shift_V": -0.587, "largest_force_left_eV_per_angstrom": 0.14, "dopants": {"Dy": {"effective_coordination_number": 5.06, "oxygen_bond_angstrom": 2.247, "share_of_its_oxygens_on_Si": 0.11, "share_of_its_oxygens_on_Hf": 0.63}, "Ge": {"effective_coordination_number": 4.15, "oxygen_bond_angstrom": 1.774, "share_of_its_oxygens_on_Si": 0.25, "share_of_its_oxygens_on_Hf": 0.5}}, "Si_O_Si_bridges": 45, "oxygens_on_one_Si": 6, "O_O_bonds": 0}, "structure_from_the_learned_potentials": {"cell_angstrom": [10.5, 10.5, 29.0], "elements": "Si O O O O O O O O O Si Si O Si O O O O O Si O O Si Si Si O O Si O O O O O Si Si Si Si O O O Si O Si O O Si O Si O O O O O O O Si Si O O Si O Si Si O O Si O O O O O Si Hf Hf O Hf Hf O O O Hf O Hf O O O O O O O O O O O Hf Hf O O O O O O O O O O O Hf O O O Hf O Hf Hf O Hf O O Hf O Hf Hf O O Hf O O Hf O O Hf Hf O Hf O O O Hf O Hf O O Hf Dy O O O O O Ge Ge O O Dy O O Dy O O O Dy O Ge Ge O", "tags": "0100100000001111101000011001101000111101010101101010101100100110000111101112121222122222222111221122211212211212121112121222111221112121111212211111111111111111111111", "positions_angstrom": [[1.001, 0.464, 6.181], [0.607, 9.218, 10.138], [0.733, 9.462, 5.555], [10.414, 1.648, 5.84], [2.817, 8.684, 11.53], [9.079, 9.995, 8.518], [3.467, 5.588, 7.394], [7.79, 6.24, 5.193], [2.524, 7.428, 5.568], [0.857, 7.606, 7.506], [3.625, 1.691, 6.645], [9.263, 5.832, 5.776], [10.402, 5.047, 16.502], [4.292, 9.38, 11.673], [5.411, 2.084, 13.691], [7.314, 3.34, 12.6], [7.843, 6.755, 11.223], [1.061, 4.887, 7.743], [2.248, 8.358, 15.021], [0.24, 6.236, 8.136], [2.949, 3.075, 7.132], [9.174, 3.035, 7.873], [0.988, 7.881, 5.904], [8.85, 5.737, 10.425], [3.603, 3.036, 10.642], [4.939, 6.402, 5.245], [7.831, 2.153, 5.815], [0.758, 1.613, 11.332], [10.214, 6.333, 9.701], [4.55, 7.909, 7.325], [1.012, 0.206, 12.177], [6.599, 3.22, 7.873], [0.977, 0.293, 7.787], [2.572, 4.368, 8.006], [8.631, 3.16, 11.656], [0.074, 10.363, 9.066], [1.006, 7.511, 14.347], [7.442, 9.107, 10.384], [10.41, 6.859, 5.183], [5.502, 8.273, 11.956], [3.802, 6.824, 6.36], [8.077, 2.539, 10.241], [9.294, 2.764, 6.249], [7.931, 4.923, 9.365], [5.089, 1.95, 5.977], [6.616, 7.788, 10.869], [3.029, 4.11, 9.546], [7.906, 3.385, 8.85], [2.176, 2.397, 11.223], [3.947, 0.714, 7.878], [4.163, 0.005, 12.788], [9.305, 6.053, 7.4], [0.13, 1.253, 9.911], [6.349, 5.993, 7.355], [0.64, 8.235, 12.85], [5.682, 3.497, 12.986], [7.565, 9.588, 8.849], [6.233, 4.165, 5.418], [5.318, 7.416, 15.129], [6.339, 5.727, 5.748], [6.504, 0.295, 8.623], [4.956, 0.608, 9.14], [1.273, 9.122, 11.65], [2.498, 0.951, 5.733], [7.126, 8.416, 7.83], [6.422, 2.822, 6.286], [9.533, 4.225, 5.524], [0.109, 4.212, 20.068], [5.744, 7.152, 9.65], [4.562, 3.709, 11.783], [4.584, 9.918, 10.155], [5.906, 7.376, 8.06], [1.849, 2.849, 19.657], [0.214, 0.226, 18.432], [7.829, 9.715, 15.87], [8.814, 7.101, 23.388], [5.32, 8.055, 19.645], [1.81, 8.355, 21.804], [3.938, 2.682, 15.755], [1.813, 0.38, 21.998], [3.562, 9.767, 22.287], [5.312, 8.355, 21.806], [7.055, 5.469, 18.532], [0.066, 5.951, 23.811], [3.562, 3.144, 23.758], [8.813, 5.628, 22.002], [0.063, 8.391, 23.76], [5.311, 3.104, 21.802], [7.058, 3.143, 23.758], [7.062, 8.393, 23.763], [3.564, 0.704, 23.812], [1.896, 9.374, 18.195], [3.575, 4.243, 20.108], [1.806, 6.609, 18.146], [3.563, 4.516, 22.287], [0.063, 9.766, 22.29], [7.038, 6.917, 20.024], [3.546, 6.967, 19.922], [0.063, 3.142, 23.756], [7.062, 0.704, 23.817], [1.813, 3.106, 21.802], [7.026, 9.407, 19.75], [0.047, 6.978, 19.943], [3.563, 5.953, 23.814], [4.692, 9.083, 17.825], [8.812, 8.355, 21.806], [5.314, 0.38, 21.998], [3.995, 8.6, 15.918], [10.111, 7.801, 15.222], [5.312, 5.63, 21.999], [1.364, 5.963, 14.276], [7.062, 9.766, 22.292], [0.15, 1.684, 19.944], [1.814, 7.1, 23.386], [5.365, 2.704, 19.799], [8.665, 4.03, 18.225], [8.846, 2.666, 19.689], [8.812, 0.379, 22.003], [6.855, 5.21, 16.324], [5.313, 1.851, 23.386], [6.942, 4.216, 20.162], [8.812, 1.851, 23.387], [5.312, 7.101, 23.388], [7.061, 5.954, 23.812], [7.073, 1.676, 19.739], [3.466, 0.187, 18.581], [5.124, 1.303, 17.994], [0.063, 0.703, 23.812], [1.814, 1.852, 23.385], [3.639, 9.498, 20.188], [4.289, 10.463, 15.464], [1.782, 8.023, 19.7], [7.061, 4.517, 22.287], [9.292, 9.107, 17.973], [0.064, 4.516, 22.286], [2.365, 1.778, 14.081], [5.269, 3.882, 18.087], [5.332, 6.528, 18.22], [8.78, 8.04, 19.684], [1.815, 5.63, 21.995], [0.057, 5.486, 18.425], [3.559, 8.394, 23.757], [8.812, 3.105, 21.803], [3.522, 5.49, 18.435], [0.459, 1.0, 14.386], [1.925, 4.097, 18.035], [9.344, 4.608, 11.488], [10.409, 2.85, 15.092], [6.95, 2.244, 16.356], [3.797, 5.472, 16.272], [9.396, 9.091, 16.157], [5.314, 2.633, 16.756], [0.054, 9.521, 20.14], [9.951, 2.236, 12.189], [1.701, 4.244, 15.572], [1.892, 1.404, 18.108], [9.058, 1.362, 18.041], [8.69, 3.736, 16.062], [3.579, 1.677, 20.012], [5.538, 4.789, 13.948], [4.634, 1.983, 9.959], [7.206, 0.252, 17.77], [8.747, 6.556, 18.228], [5.38, 5.699, 15.465], [3.996, 1.181, 14.211], [0.12, 10.393, 16.198]]}, "structure_after_r2SCAN": {"cell_angstrom": [10.5, 10.5, 29.0], "elements": "Si O O O O O O O O O Si Si O Si O O O O O Si O O Si Si Si O O Si O O O O O Si Si Si Si O O O Si O Si O O Si O Si O O O O O O O Si Si O O Si O Si Si O O Si O O O O O Si Hf Hf O Hf Hf O O O Hf O Hf O O O O O O O O O O O Hf Hf O O O O O O O O O O O Hf O O O Hf O Hf Hf O Hf O O Hf O Hf Hf O O Hf O O Hf O O Hf Hf O Hf O O O Hf O Hf O O Hf Dy O O O O O Ge Ge O O Dy O O Dy O O O Dy O Ge Ge O", "tags": "0100100000001111101000011001101000111101010101101010101100100110000111101112121222122222222111221122211212211212121112121222111221112121111212211111111111111111111111", "positions_angstrom": [[1.001, 0.464, 6.181], [0.637, 9.187, 10.037], [0.733, 9.462, 5.555], [10.414, 1.648, 5.84], [2.857, 8.64, 11.42], [9.079, 9.995, 8.518], [3.467, 5.588, 7.394], [7.79, 6.24, 5.193], [2.524, 7.428, 5.568], [0.857, 7.606, 7.506], [3.625, 1.691, 6.645], [9.263, 5.832, 5.776], [10.643, 5.002, 16.205], [4.301, 9.359, 11.711], [5.389, 1.956, 13.464], [7.371, 3.26, 12.578], [7.852, 6.74, 11.226], [1.061, 4.887, 7.743], [2.228, 8.176, 14.732], [0.24, 6.236, 8.136], [2.949, 3.075, 7.132], [9.174, 3.035, 7.873], [0.988, 7.881, 5.904], [8.862, 5.724, 10.435], [3.635, 3.057, 10.599], [4.939, 6.402, 5.245], [7.831, 2.153, 5.815], [0.819, 1.582, 11.272], [10.216, 6.324, 9.699], [4.55, 7.909, 7.325], [1.076, 0.151, 12.078], [6.599, 3.22, 7.873], [0.977, 0.293, 7.787], [2.572, 4.368, 8.006], [8.678, 3.109, 11.626], [0.071, 10.355, 9.041], [1.017, 7.311, 14.059], [7.462, 9.097, 10.378], [10.41, 6.859, 5.183], [5.526, 8.271, 11.96], [3.802, 6.824, 6.36], [8.098, 2.51, 10.214], [9.294, 2.764, 6.249], [7.936, 4.915, 9.374], [5.089, 1.95, 5.977], [6.633, 7.784, 10.877], [3.012, 4.135, 9.542], [7.906, 3.385, 8.85], [2.236, 2.353, 11.169], [3.947, 0.714, 7.878], [4.062, -0.144, 12.923], [9.305, 6.053, 7.4], [0.147, 1.245, 9.872], [6.349, 5.993, 7.355], [0.618, 8.098, 12.61], [5.719, 3.421, 12.9], [7.565, 9.588, 8.849], [6.233, 4.165, 5.418], [5.162, 7.417, 15.045], [6.339, 5.727, 5.748], [6.504, 0.295, 8.623], [4.966, 0.63, 9.144], [1.313, 9.063, 11.529], [2.498, 0.951, 5.733], [7.126, 8.416, 7.83], [6.422, 2.822, 6.286], [9.533, 4.225, 5.524], [0.314, 4.06, 19.762], [5.757, 7.161, 9.649], [4.598, 3.735, 11.715], [4.621, 10.013, 10.241], [5.906, 7.376, 8.06], [2.064, 2.676, 19.349], [0.411, 0.088, 18.099], [7.988, 9.615, 15.601], [9.058, 6.96, 23.062], [5.532, 7.937, 19.341], [2.055, 8.215, 21.477], [4.159, 2.556, 15.586], [2.058, 0.24, 21.672], [3.807, 9.627, 21.961], [5.557, 8.215, 21.479], [7.255, 5.351, 18.228], [0.31, 5.811, 23.485], [3.807, 3.004, 23.432], [9.058, 5.488, 21.676], [0.308, 8.25, 23.434], [5.556, 2.964, 21.476], [7.303, 3.003, 23.432], [7.307, 8.253, 23.437], [3.809, 0.564, 23.486], [2.362, 9.107, 17.656], [3.812, 4.091, 19.8], [2.04, 6.477, 17.841], [3.808, 4.375, 21.961], [0.308, 9.625, 21.964], [7.254, 6.78, 19.702], [3.766, 6.837, 19.641], [0.308, 3.002, 23.43], [7.306, 0.563, 23.49], [2.058, 2.965, 21.476], [7.31, 9.274, 19.542], [0.3, 6.847, 19.628], [3.808, 5.813, 23.488], [5.124, 9.044, 17.61], [9.057, 8.215, 21.479], [5.559, 0.239, 21.672], [3.754, 8.512, 15.903], [10.131, 7.582, 14.952], [5.556, 5.489, 21.672], [1.414, 5.779, 13.933], [7.307, 9.626, 21.966], [0.369, 1.546, 19.622], [2.059, 6.96, 23.059], [5.62, 2.581, 19.486], [8.863, 3.88, 17.858], [9.063, 2.535, 19.353], [9.056, 0.239, 21.676], [7.002, 5.287, 16.04], [5.558, 1.71, 23.059], [7.197, 4.077, 19.842], [9.057, 1.711, 23.061], [5.557, 6.96, 23.062], [7.306, 5.814, 23.486], [7.303, 1.532, 19.469], [3.775, 0.102, 18.202], [5.445, 1.231, 17.677], [0.308, 0.563, 23.486], [2.059, 1.712, 23.059], [3.817, 9.387, 19.841], [4.02, 10.418, 15.563], [2.046, 7.916, 19.36], [7.306, 4.376, 21.961], [9.472, 8.936, 17.692], [0.308, 4.376, 21.96], [2.372, 1.848, 14.047], [5.542, 3.794, 17.784], [5.505, 6.399, 17.94], [9.005, 7.855, 19.39], [2.06, 5.49, 21.669], [0.294, 5.346, 18.135], [3.804, 8.254, 23.431], [9.057, 2.964, 21.477], [3.72, 5.338, 18.167], [0.479, 0.938, 14.228], [2.102, 3.94, 17.749], [9.36, 4.576, 11.479], [10.472, 2.787, 14.877], [7.232, 2.265, 15.953], [3.91, 5.269, 16.048], [9.517, 8.919, 15.881], [5.631, 2.571, 16.458], [0.417, 9.385, 19.766], [10.007, 2.192, 12.127], [1.868, 4.084, 15.264], [2.1, 1.205, 17.807], [9.245, 1.144, 17.798], [8.833, 3.886, 15.672], [3.833, 1.551, 19.65], [5.603, 4.727, 13.83], [4.68, 2.052, 9.876], [7.381, 0.018, 17.579], [8.972, 6.395, 17.935], [5.452, 5.724, 15.292], [3.984, 1.162, 14.242], [0.3, 10.177, 15.934]]}, "notes_on_the_results": {"known_limit": "Where our DFT code holds a lanthanide's 4f shell in the core, it uses pslibrary's PAW files with an added f projector. That projector was set by agreement with VASP, so a repeat in VASP isn't wholly independent. "}, "run_times": ["melt and quench of 2 cells with the learned potential PET-MAD, 64 runs (166 atoms): 1,964 to 5,375 s each on 4 vCPUs (AMD EPYC, Intel Xeon).", "r²SCAN relaxation in our DFT code, 128 runs (166 atoms): 105 to 1,311 s each on 16 vCPUs (AMD EPYC, Intel Xeon).", "HSE06 single point in our DFT code, 4 runs (166 atoms): 472 to 553 s each on 16 vCPUs (AMD EPYC)."]}